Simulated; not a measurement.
{"formula": "Ba3Ga2TiO8", "space_group": "P-3m1", "property": "spin–orbit splittings at the band edges", "method": {"name": "r²SCAN with spin–orbit coupling", "program": "dft", "known_error": "In our tests on 11 semiconductors with no atom heavier than tellurium, r²SCAN's split-off energies were typically 5% under the measured ones (in Carrier and Wei, arXiv:cond-mat/0403409), while its gaps are usually too narrow, and its spin splittings have had only one test against measurement (Sakano et al., arXiv:1205.3005)."}, "notes": ["The bands, and so the gap, were made self-consistent with spin–orbit coupling, with no atom moved.", "The crystal has an inversion, which with time reversal keeps every level twofold, so no band's spins are split.", "The remaining notes are on the crystal's structure and ground state.", "In a wide-gap oxide of Ti, V, Nb, Ta, Mo or W, the gap in r²SCAN is typically 0 to 15% below the measured edge of absorption, by our tests."], "structure": {"cell": {"a": 5.697, "c": 7.387}, "sites": [["Ba", "1a", 0, 0, 0], ["Ba", "2d", "1/3", "2/3", 0.3363], ["Ga", "2d", "1/3", "2/3", 0.7691], ["Ti", "1b", 0, 0, 0.5], ["O", "2d", "1/3", "2/3", 0.0077], ["O", "6i", 0.1614, 0.8386, 0.6594]], "relaxed_in": "r²SCAN", "starting_structure": "a calculated one from the Alexandria database"}, "values": {"r²SCAN_gap_without_the_coupling_eV": 3.09, "r²SCAN_gap_with_the_coupling_eV": 3.08, "valence_top_at": "K", "conduction_bottom_at": "M", "valence_spin_splitting_meV": 0, "valence_spin_splitting_coefficient_α_eV_Å": 0, "conduction_spin_splitting_meV": 0, "conduction_spin_splitting_coefficient_α_eV_Å": 0}, "ground_state": {"method": "r²SCAN", "program": "dft", "energy_above_hull_meV_per_atom": 67, "magnetic_order": "none"}, "notes_on_the_results": {"notes": ["Without the coupling, neither edge is a threefold level that lies clear of the other bands, so no split-off energy is given."]}, "run_times": {"this_property": ["r²SCAN+SOC single point with band energies (14 atoms, 48 k-points, with a search for the band edges over many further k-points): 8 s on 16 vCPUs (AMD EPYC)."]}}